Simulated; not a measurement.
{"formula": "KH2PO3S", "space_group": "Cm", "property": "orbital make-up of the electronic states", "method": {"name": "r²SCAN, with Löwdin's projections of the states", "program": "our DFT code", "known_error": "In our tests on 61 crystals, our DFT code and VASP agreed within 0.05 eV on a centre and 1 point on a share nine times in ten, but another choice of orbitals often changes a share by 10 to 60% of itself, and typically moves a centre by 0.1 eV, or by 0.3 for an early metal's d and 0.7 for a metal's p."}, "notes": ["Our DFT code projects the states on free atoms' orbitals, made orthogonal by Löwdin's method, and our own script averages over energy, so counts and shares are approximate.", "A shell's centre is the mean energy of the middle 80% of its filled states, over all its element's atoms, and its marks are the means around their 10% and 90% points. Its count includes its share of the bonds, so a formally empty shell has one too.", "Energies are from the valence-band top, and states are counted down to −12 eV, or −17 for K 3p. A shell may have gaps between its marks, so its centre is a mean and needn't be a level. Weight in a distant band can pull a mark far out, and the centre too.", "The shares of the highest filled and the lowest empty state are means over any states that are degenerate with them. Those within 0.3 eV can differ, since a flatter band nearby can outweigh that state.", "The remaining notes are on the crystal's structure and ground state.", "The gap in r²SCAN is typically 20 to 30% too narrow, by our tests."], "caution": "Some of these results are doubtful; see the notes after them.", "values": {"filled_shells": {"K 3p": {"electrons_per_atom": 6.0, "centre_eV": -11.83, "lower_mark_eV": -11.9, "upper_mark_eV": -11.8}, "H 1s": {"electrons_per_atom": 0.4, "centre_eV": -8.44, "lower_mark_eV": -10.2, "upper_mark_eV": -5.2}, "P 3p": {"electrons_per_atom": 1.3, "centre_eV": -5.8, "lower_mark_eV": -9.6, "upper_mark_eV": -2.2}, "O 2p": {"electrons_per_atom": 5.0, "centre_eV": -4.11, "lower_mark_eV": -8.6, "upper_mark_eV": -1.7}, "S 3p": {"electrons_per_atom": 4.8, "centre_eV": -0.83, "lower_mark_eV": -4.1, "upper_mark_eV": -0.1}}, "shares_within_0.3_eV_of_the_valence_band_top_percent": {"S 3p": 84, "O 2p": 11, "P 3p": 2, "the rest": 2}, "shares_within_0.3_eV_of_the_conduction_band_bottom_percent": {"H 1s": 6, "S 3p": 4, "O 2p": 2, "the rest": 87}, "shares_of_the_highest_filled_state_percent": {"S 3p": 85, "O 2p": 11, "P 3p": 2, "the rest": 2}, "shares_of_the_lowest_empty_state_percent": {"H 1s": 6, "S 3p": 3, "O 2p": 1, "the rest": 90}}, "structure": {"cell": {"a": 6.51, "b": 6.311, "c": 5.925, "beta": 109.51}, "sites": [["K", "2a", 0, 0, 0], ["H", "4b", 0.1734, 0.1906, 0.5808], ["P", "2a", 0.5003, 0, 0.5001], ["O", "2a", 0.2612, 0, 0.4854], ["O", "4b", 0.1133, 0.305, 0.6627], ["S", "2a", 0.5461, 0, 0.1871]], "relaxed_in": "r²SCAN", "starting_structure": "a measured one from the Crystallography Open Database"}, "ground_state": {"method": "r²SCAN", "program": "our DFT code", "energy_above_hull_meV_per_atom": 0, "magnetic_order": "none"}, "notes_on_the_results": {"notes": ["What a shell has below the lowest energy that is counted, as in the 2s bands of N, O and F, is left out, so its count can be short. That limit may run through a band here, so the marks and centres of H 1s may depend on it.", "The highest energy at which K 3p holds most of the states is −11.68 eV, and the next band begins 1.30 eV above that.", "The rest of the states lies in shells that aren't named, such as most elements' outer s, or in no orbital, as between the atoms. At the conduction-band bottom it is so large that the named shells are a poor description. Most metals' empty p shells aren't projected on, so their neighbours' counts and shares take in part of that weight."]}, "run_times": {"this_property": ["Our DFT code, r²SCAN single point with density of states (8 atoms, 180 k-points, 1,690-point k-mesh for the density of states): 18 s on 16 vCPUs (AMD EPYC)."]}}